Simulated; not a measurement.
{"formula": "BaZn2P2", "space_group": "I4/mmm", "property": "band gap under pressure", "method": {"name": "r²SCAN, from cells of slightly less and more volume with the shape and atoms relaxed, at 0 K", "program": "dft", "known_error": "In our tests of r²SCAN on nine mostly stiff crystals without moments, the gap's dE/d ln V was on average 1.0 eV from the measured one and its dE/dP 7 meV per GPa, though a soft crystal's error per GPa can be many times that."}, "notes": ["The remaining notes are on the crystal's structure and ground state.", "A real form can lie above another if it is made at high pressure or temperature. DFT can also misrank two forms, as r²SCAN puts rutile above anatase, and hcp Co above bcc."], "caution": "Some of these results are doubtful; see the notes after them.", "values": {"gap_slope_with_pressure_meV_per_GPa": -37.2, "gap_slope_with_log_volume_eV": 2.25, "least_direct_gap_slope_with_log_volume_eV": null, "hydrostatic_bulk_modulus_GPa": 60.5}, "structure": {"cell": {"a": 4.002, "c": 13.279}, "sites": [["Ba", "2a", 0, 0, 0], ["Zn", "4d", 0, 0.5, 0.25], ["P", "4e", 0, 0, 0.3586]], "relaxed_in": "r²SCAN", "starting_structure": "a measured one from the Crystallography Open Database"}, "ground_state": {"method": "r²SCAN", "program": "dft", "energy_above_hull_meV_per_atom": 25, "band_gap_eV": 0.14, "magnetic_order": "none"}, "notes_on_the_results": {"notes": ["With 1% less and more volume (steps of 0.01 in ln V), and the shape and atoms relaxed, the pressure changes by +0.62 and −0.59 GPa, which is a bulk modulus of 60.5 GPa. Each 1% of volume changes a by 0.31% and c by 0.38%.", "The r²SCAN gap changes by −23 meV when squeezed and by +22 meV when stretched, so dE/d ln V is 2.25 eV and dE/dP is −37.2 meV per GPa.", "The least direct gap changes by −31 meV when squeezed and by +25 meV when stretched. Those make no single slope. The squeezed side alone gives a dE/d ln V of 3.14 eV and the stretched side 2.49, and neither counts as a result.", "The remaining notes are on the crystal's structure and ground state.", "The crystal lies 25 meV per atom above another structure of this formula, one built by analogy with a form of BaZn₂As₂, in space group Pnma.", "In r²SCAN, a gap as narrow as this crystal's is often half the real one, or less."]}, "run_times": {"this_property": ["r²SCAN relaxation in a fixed cell, 5 runs (5 atoms, 400 k-points): from 8 s (1 step) to 13 s (3 steps) on 4 vCPUs, summing to 55 s.", "r²SCAN single point with band energies, 3 runs (5 atoms, 243 k-points, bands at 127 k-points): 12 to 13 s each on 4 vCPUs (Intel Xeon), summing to 38 s.", "Together these used 6.2 vCPU-minutes."]}}